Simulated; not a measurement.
{"formula": "Cs2Hg2NiBr8", "space_group": "C2/m", "property": "band gap", "method": {"name": "HSE06, without phonons or spin–orbit coupling, but for the values that name the coupling", "program": "dft", "known_error": "In our tests on 44 magnetic insulators of 3d metals, HSE06 missed the measured gap, mostly an edge of absorption, by 0.7 eV on average, and was usually too wide."}, "notes": ["Those differ slightly, which adds to the error of any difference between the runs, and can by itself fail a check.", "Whether the gap is direct is judged in the zone of the magnetic cell, which is twice as large as the crystal's primitive cell and folds its bands.", "Excitations within a partly filled d shell can absorb light far below this gap.", "That is with the moments along c, and is only an estimate, since a magnet's band edges may be other states in the two methods.", "The remaining notes are on the crystal's structure and ground state.", "r²SCAN+U+rVV10 can choose the wrong magnetic order, or give one to a crystal that really has none."], "values": {"band_gap_eV": 2.96, "gap_type": "direct", "least_direct_gap_eV": 2.96, "band_gap_with_spin_orbit_eV": 2.94, "sizes_of_the_largest_moments_within_atomic_spheres_μB": {"Ni": 1.67}}, "structure": {"cell": {"a": 12.358, "b": 7.45, "c": 9.814, "beta": 107.48}, "sites": [["Cs", "4i", 0.4063, 0, 0.185], ["Hg", "4i", 0.135, 0, 0.3741], ["Ni", "2a", 0, 0, 0], ["Br", "4i", 0.0764, 0, 0.7249], ["Br", "4i", 0.3367, 0, 0.5181], ["Br", "8j", 0.1381, 0.2344, 0.1266]], "relaxed_in": "r²SCAN+U+rVV10 (U = 2.4 eV on Ni)", "starting_structure": "a calculated one, made by putting other elements into a structure from the Materials Project or the Crystallography Open Database and relaxing it with the learned potential PET-OMat"}, "ground_state": {"method": "r²SCAN+U+rVV10", "program": "dft", "energy_above_hull_meV_per_atom": 49, "band_gap_eV": 2.12, "band_gap_with_spin_orbit_eV": 2.1, "magnetic_order": "antiferromagnetic"}, "notes_on_the_results": {"notes": ["The gap with spin–orbit coupling is HSE06's, less the 0.02 eV that the coupling takes from the gap in r²SCAN+U+rVV10 on this structure."]}, "run_times": {"this_property": ["HSE06 single point with band energies (26 atoms, 8 k-points, bands at 4 k-points, spin-polarised): 74 s on 32 vCPUs (Intel Xeon).", "PBEsol+U single point (26 atoms, 4 k-points, spin-polarised): 33 s on 4 vCPUs (Intel Xeon).", "PBEsol+U single point (26 atoms, 4 k-points, spin-polarised): 31 s on 16 vCPUs (Intel Xeon).", "HSE06 single point with band energies, 2 runs (26 atoms, 8 k-points, bands at 4 k-points, spin-polarised): 19 to 39 min each on 32 vCPUs (Intel Xeon).", "PBEsol+U search for the lowest filling of the orbitals (26 atoms, 4 k-points, spin-polarised, light settings): 31 s on 4 vCPUs (Intel Xeon).", "Together these used 32 vCPU-hours."]}}